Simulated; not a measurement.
{"formula": "Sr3SeS2", "space_group": "Immm", "property": "refractive index and optical absorption", "method": {"name": "r²SCAN+rVV10 by independent particles, moved to HSE06's gap, without excitons, local fields, phonons or spin–orbit coupling", "program": "dft", "known_error": "In our tests on 54 crystals with direct gaps over 1.2 eV, it missed the refractive index measured below the gap by 3% on average, while Abbe numbers were about a quarter too high, and absorption near the edge was often only half the measured."}, "notes": ["The onsets share the error of HSE06's gap. In our tests on 150 semiconductors to which it gave 1 to 4 eV, HSE06 missed the measured gap by 0.3 eV on average, and was up to about 1 eV too narrow in ionic ones.", "Coordinates of k are in the reciprocal axes of the conventional cell.", "The remaining notes are on the crystal's structure and ground state.", "The gap in r²SCAN+rVV10 is typically 20 to 30% too narrow, by our tests."], "caution": "Some of these results are doubtful; see the notes after them.", "structure": {"cell": {"a": 4.304, "b": 6.098, "c": 12.926}, "sites": [["Sr", "2a", 0, 0, 0], ["Sr", "4i", 0, 0, 0.3279], ["Se", "2d", 0.5, 0, 0.5], ["S", "4j", 0.5, 0, 0.166]], "relaxed_in": "r²SCAN+rVV10", "starting_structure": "a calculated one from the Alexandria database"}, "values": {"refractive_index_at_long_wavelengths": 2.11, "electronic_permittivity": 4.45, "refractive_index_at_589_nm": 2.2, "refractive_index_at_589_nm_by_polarisation": {"along a": 2.2, "along b": 2.19, "along c": 2.2}, "birefringence_at_long_wavelengths": 0.001, "birefringence_at_589_nm": 0.002, "abbe_number": 17, "onset_of_direct_absorption_at_1_per_μm_eV": 3.76, "onset_above_band_gap_eV": 0.52, "onset_of_direct_absorption_at_10_per_μm_eV": 3.97, "direct_absorption_at_589_nm_per_μm": 0, "efficiency_of_an_ideal_solar_cell_0.5_μm_thick_by_direct_absorption_percent": 0.4}, "ground_state": {"method": "r²SCAN+rVV10", "program": "dft", "energy_above_hull_meV_per_atom": 7, "magnetic_order": "none"}, "notes_on_the_results": {"notes": ["Every transition is moved up by 0.56 eV, which makes the least direct gap 3.70 eV, as in HSE06. The band gap in HSE06 is 3.25 eV, and without phonons nothing is absorbed between the two.", "The transition across r²SCAN+rVV10's least direct gap, at the zone-boundary point k = (0, 0, 1), is allowed: its Kane energy 2|p|²/m is 1.44 eV, as a mean over polarisations (4.3 along a, 0.00 along b and 0.00 along c). That is summed over the 2 transitions within about 0.03 eV of the lowest. Another strong transition lies only 0.14 eV higher, and isn't counted.", "Some polarisation reaches 1 per μm at 3.71 eV, and at 3.82 eV all of them do, a spread of 0.11 eV. By axis, it is first reached at 3.71 eV along a, 3.82 eV along b and 3.79 eV along c.", "Up to 11 eV, the mean ε₂, smoothed by 0.1 eV, has peaks of 6.6 at 7.1 eV and 6.9 at 7.9 eV.", "Spin–orbit coupling, which is left out, narrows the band gap by 0.06 eV, and may move the onsets by as much."]}, "run_times": {"this_property": ["HSE06 single point with band energies (6 atoms, 72 k-points, bands at 2 k-points): 14 s on 16 vCPUs (AMD EPYC).", "r²SCAN+rVV10 single point with independent-particle optics (6 atoms, 120 k-points, 60-point k-mesh for the optics, 75 bands, k·p interpolation between the k-points): 36 s on 4 vCPUs (AMD EPYC).", "r²SCAN+rVV10 single point with independent-particle optics (6 atoms, 120 k-points, 1 k-point for the optics, 29 empty bands): 17 s on 4 vCPUs (AMD EPYC).", "Together these used 7.3 vCPU-minutes."]}}